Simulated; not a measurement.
{"formula": "Cd4TeSe2S", "space_group": "I-42m", "property": "point defect", "of": {"defect": "F on Te's site"}, "method": {"name": "DD-RSH-CAM supercell at one k-point, with the atoms held where r²SCAN+rVV10 left them after a search in PBEsol, and corrected for its size", "program": "VASP 6.6.1, with our DFT code for the band gap and the permittivities, and pydefect 0.10.1 for the correction", "known_error": "Seventeen donors' levels were 0.19 eV from measured ones on average, but the six deeper than 0.1 eV were 0.4 off and the worst 1.7."}, "notes": ["Charges from +1 to −1 were calculated, in a supercell of 48 atoms whose images lie 11.5 Å apart. There, at one mean-value k-point, away from Γ, VASP relaxed eleven defect structures with PBEsol, and then, with r²SCAN+rVV10, the best at each charge that the defect held. A relaxation stops, often at its first step in the second functional, once it is predicted to gain under 4 meV more in the first or 8 meV in the second, and that gain is counted. One that runs out of steps may have up to 50 meV left. The size correction (after Kumagai and Oba) uses a static permittivity of 10.0.", "Only the nearest neighbours are listed, so longer bonds may be left out.", "A shallow level's depth isn't the hybrid's own, since the model takes its mass and permittivity from the study in r²SCAN.", "The remaining notes are on the crystal's structure and ground state.", "Without spin–orbit coupling, a narrow gap in r²SCAN+rVV10 of a compound of Sb, Te, Hg or Tl can be too wide as well as too narrow.", "With spin–orbit coupling a gap in r²SCAN+rVV10 is usually too narrow, so it needn't be nearer the real one than the gap without."], "values": {"host_band_gap_eV": 2.01, "stable_charges": [1, 0], "transition_levels": [{"charges": "+1/0", "above_valence_band_eV": 1.99, "below_conduction_band_eV": 0.02, "kind": "shallow donor"}]}, "structure": {"cell": {"a": 6.148, "c": 12.239}, "sites": [["Cd", "8i", 0.2318, 0.2318, 0.6266], ["Te", "2a", 0, 0, 0], ["Se", "4d", 0, 0.5, 0.25], ["S", "2b", 0, 0, 0.5]], "relaxed_in": "r²SCAN+rVV10", "starting_structure": "a calculated one from the Alexandria database"}, "ground_state": {"method": "r²SCAN+rVV10", "program": "our DFT code", "energy_above_hull_meV_per_atom": 11, "magnetic_order": "none"}, "notes_on_the_results": {"notes": ["VASP then ran DD-RSH-CAM on three of the defect's structures and on the perfect cell, with the atoms held. Those are the states that were stable in r²SCAN or might become so, and the hybrid hasn't tested any other charge. The valence-band top is the perfect cell's highest level, moved by r²SCAN's step from its k-point to the true top, and the gap of 2.0 eV is DD-RSH-CAM's by our DFT code. These values leave out spin–orbit coupling, which narrows the ground state's gap by 0.12 eV. DD-RSH-CAM's share of exact exchange falls from 100% at short range to 15% at long range, which is the inverse of the crystal's electronic permittivity, and is half way between at 0.4 Å.", "As the Fermi level rises through the gap, the defect's charge goes from +1 to 0. (+1/0) is shallow: no deeper state of its electron was found, and a hydrogen-like model with a calculated band mass of 0.12 free-electron masses binds it by roughly 0.016 eV. No negative state was found to be stable in the gap (though −1 misses by under 0.01 eV).", "Counting from the valence-band top, the study from r²SCAN+rVV10's energies, in HSE06's gap of 1.6 eV, has (+1/−1) at 1.49 eV. That puts (+1/−1) 0.07 eV below HSE06's conduction-band bottom.", "At a charge of +1, it has 3 Cd at 2.40 Å, where Te had 4 Cd at 2.80 Å (of which 1 Cd is now 3.90 Å away), and lies 0.6 Å off the site."]}, "run_times": {"this_property": ["Our DFT code, r²SCAN DFPT permittivity and Born charges with their ground state (8 atoms, 5×5×5 k-mesh, 7×7×7 k-mesh for the density and further k-points of its own for the field's response): 80 s on 16 vCPUs (AMD EPYC).", "Our DFT code, RPA@r²SCAN dielectric matrix at one q-point with its ground state (8 atoms, 4 k-points, 965 empty bands, 150 eV screening cutoff): 26 s on 16 vCPUs (AMD EPYC).", "Our DFT code, DD-RSH-CAM single point (8 atoms, 75 k-points): 50 s on 16 vCPUs (AMD EPYC).", "Our DFT code, r²SCAN single point, 2 runs (8 atoms): 5 s (36 k-points) and 15 s (200 k-points) on 4 vCPUs (AMD EPYC).", "Our DFT code, r²SCAN single point with band energies, 2 runs (8 atoms, 36 k-points): 4 s (bands at 3 k-points) and 19 s (bands at 49 k-points) on 4 vCPUs.", "Our DFT code, HSE06 single point (8 atoms, 75 k-points): 49 s on 16 vCPUs (AMD EPYC).", "Our DFT code, r²SCAN single point with band energies (8 atoms, 75 k-points, bands at 4 k-points): 10 s on 4 vCPUs (AMD EPYC).", "Our DFT code, r²SCAN DFPT Γ-point phonons, permittivity and Born charges with their ground state (8 atoms, 5×5×5 k-mesh, 7×7×7 k-mesh for the density and further k-points of its own for the field's response): 66 s on 16 vCPUs (AMD EPYC).", "pydefect, finite-size charge corrections, 11 runs: 2 to 3 s each on 4 vCPUs (AMD EPYC), summing to 24 s.", "Its runs, timed or not, include those on the perfect crystal, and the semilocal search for the defect's structures."]}}